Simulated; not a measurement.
{"formula": "LiOsCl6", "space_group": "C2/m", "property": "magnetic ground state among collinear orders", "method": {"name": "r²SCAN+rVV10", "program": "dft", "known_error": "On insulators without a U in our tests, it told rightly whether a magnet has a net moment or is an antiferromagnet in 124 of 135, missed measured ordered moments by 0.4 μB on average, and gave an order to 9 of 22 that really have none. Its competing phases and elements may have used any of our builds. Put on one zero, their energies agreed within 0.13 meV per atom in nine of ten, but about one magnetic run in fifty ended in another state."}, "notes": ["The moments are spins alone, and a site's is that within a sphere whose radius is about 0.4 of its atom's shortest bond. That holds only a third to three quarters of a 4d or 5d ion's spin.", "A label such as Cl1 counts that element's sites, in the structure's order.", "The values with spin–orbit coupling rest on a further run, with no atom moved and the spins started along c. All the others leave it out.", "Without a U, the gap in r²SCAN+rVV10 of a compound with moments on an open d shell can be several times too narrow.", "The magnetic orders were compared without spin–orbit coupling, which is strong on Os, and can change which is lowest."], "caution": "Some of these results are doubtful; see the notes after them.", "structure": {"cell": {"a": 6.132, "b": 10.505, "c": 6.065, "beta": 110.63}, "sites": [["Li", "2a", 0, 0, 0], ["Os", "2d", 0, 0.5, 0.5], ["Cl", "4i", 0.269, 0, 0.725], ["Cl", "8j", 0.2328, 0.3444, 0.7404]], "relaxed_in": "r²SCAN+rVV10", "starting_structure": "a calculated one from the Alexandria database"}, "values": {"magnetic_order": "antiferromagnetic", "kind_of_order_is_decided_in_this_method": true, "net_moment_μB_per_formula_unit": 0.0, "site_moments_μB": {"Os": [1.57, -1.57], "Cl1": [0.12, -0.12], "Cl2": [0.08, -0.08]}, "with_spin_orbit": {"sizes_of_spin_moments_μB": {"Os": 1.51}}, "without_it_on_the_same_k_points": {"sizes_of_spin_moments_μB": {"Os": 1.57}}, "list_of_orders": [{"order": "the ground state's order (spins opposed in 2/3 of the Os–Os pairs at 6.09 Å and all at 6.15 Å)", "energy_meV_per_magnetic_atom": -34}, {"order": "spins opposed in all of the Os–Os pairs at 6.09 Å and none at 6.15 Å", "energy_meV_per_magnetic_atom": -32}, {"order": "spins opposed in 1/3 of the Os–Os pairs at 6.09 Å and all at 6.15 Å", "energy_meV_per_magnetic_atom": -23}, {"order": "spins opposed in 1/3 of the Os–Os pairs at 6.09 Å and none at 6.15 Å", "energy_meV_per_magnetic_atom": -19.2}, {"order": "parallel spins", "energy_meV_per_magnetic_atom": 0}]}, "ground_state": {"method": "r²SCAN+rVV10", "program": "dft", "energy_above_hull_meV_per_atom": 11}, "notes_on_the_results": {"notes": ["By their coarse meshes of k-points, the list's energies can be several meV off.", "Spins are opposed in all of the Os–Os pairs at 6.06 Å and in half at 6.08 Å. The spins form alternating (1 1 −1) layers, 4.5 Å apart. With its spins parallel, the net moment is 3.00 μB per formula unit, which counts the spin outside the spheres too.", "This is the lowest state found from 11 collinear starts. The list's distances and energies, per Os, are from rougher runs with fewer k-points, on the structure relaxed from parallel spins. With the two compared states relaxed and with the full k-points, this state lies 34 meV per Os below parallel spins. The list leaves out further states, from −13.7 up.", "In its magnetic order, a distortion strains the crystal by up to 0.2%, which is averaged out in the structure that is given."]}}